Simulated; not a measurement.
{"formula": "TaNiPdPt", "space_group": "I-4m2", "property": "orbital make-up of the electronic states", "method": {"name": "r²SCAN, with Löwdin's projections of the states", "program": "our DFT code", "known_error": "In our tests on 61 crystals, our DFT code and VASP agreed within 0.05 eV on a centre and 1 point on a share nine times in ten, but another choice of orbitals often changes a share by 10 to 60% of itself, and typically moves a centre by 0.1 eV, or by 0.3 for an early metal's d and 0.7 for a metal's p."}, "notes": ["Our DFT code projects the states on free atoms' orbitals, made orthogonal by Löwdin's method, and our own script averages over energy, so counts and shares are approximate.", "A shell's centre is the mean energy of the middle 80% of its filled states, over all its element's atoms, and its marks are the means around their 10% and 90% points. Its count includes its share of the bonds, so a formally empty shell has one too.", "Energies are from the Fermi level, and states are counted down to −12 eV, or −17 for Ta 5d. A shell may have gaps between its marks, so its centre is a mean and needn't be a level. Weight in a distant band can pull a mark far out, and the centre too.", "Densities of states are of both spins, and are converged to about 5%, except beside narrow peaks and in dips. Those at the Fermi level are averaged over about 0.1 eV, so beside a steep edge they take in its tail.", "The rest of the states lies in shells that aren't named, such as most elements' outer s, or in no orbital, as between the atoms. Most metals' empty p shells aren't projected on, so their neighbours' counts and shares take in part of that weight.", "These states are calculated without spin–orbit coupling, which would split Pt 5d and Ta 5d."], "values": {"filled_shells": {"Ta 5d": {"electrons_per_atom": 3.9, "centre_eV": -3.43, "lower_mark_eV": -6.1, "upper_mark_eV": -0.9}, "Ni 3d": {"electrons_per_atom": 8.9, "centre_eV": -1.65, "lower_mark_eV": -3.6, "upper_mark_eV": -0.6}, "Pd 4d": {"electrons_per_atom": 9.2, "centre_eV": -3.98, "lower_mark_eV": -6.0, "upper_mark_eV": -1.7}, "Pt 5d": {"electrons_per_atom": 8.9, "centre_eV": -4.18, "lower_mark_eV": -6.0, "upper_mark_eV": -1.6}}, "states_at_the_fermi_level_per_eV_per_atom": 0.37, "mean_states_per_eV_per_atom_in_ranges_from_the_fermi_level": {"−1.5 to 0 eV": 1.12, "−0.3 to 0 eV": 0.46, "0 to 0.3 eV": 0.34, "0 to 1.5 eV": 0.54}, "shares_at_the_fermi_level_percent": {"Ta 5d": 33, "Ni 3d": 32, "Pt 5d": 9, "Pd 4d": 7, "the rest": 19}, "states_at_the_fermi_level_per_eV_per_atom_of_its_element": {"Ta 5d": 0.49, "Ni 3d": 0.48, "Pd 4d": 0.11, "Pt 5d": 0.13}}, "structure": {"cell": {"a": 3.835, "c": 7.799}, "sites": [["Ta", "2a", 0, 0, 0], ["Ni", "2b", 0, 0, 0.5], ["Pd", "2c", 0, 0.5, 0.25], ["Pt", "2d", 0, 0.5, 0.75]], "relaxed_in": "r²SCAN", "starting_structure": "a calculated one from the Alexandria database"}, "ground_state": {"method": "r²SCAN", "program": "our DFT code", "energy_above_hull_meV_per_atom": 26, "magnetic_order": "none"}, "notes_on_the_results": {"notes": ["Within 1.5 eV of the Fermi level the density of states, per eV and atom and averaged over about 0.1 eV, is highest (1.90) at −0.75 eV. Within 1.5 eV of the Fermi level it is lowest (0.33) at +0.25 eV."]}, "run_times": {"this_property": ["Our DFT code, r²SCAN single point with density of states (4 atoms, 10×10×10 k-mesh, 19×19×19 k-mesh for the density of states): 49 s on 4 vCPUs (AMD EPYC)."]}}